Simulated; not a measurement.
{"formula": "BaMn3(CO3)4", "space_group": "R32", "property": "Bader charges", "method": {"name": "r²SCAN+U (U = 1.7 eV on Mn), with Bader's analysis of the density", "program": "our DFT code", "known_error": "In our tests on over 100 crystals, our DFT code's and VASP's mean charges of an element differed by 0.01 e in the median, and by about 0.3 e at most, in perchlorates, where our DFT code's match a calculation with all the electrons."}, "notes": ["A Bader charge is not an oxidation state: in a salt it's usually smaller, and in an alloy it also counts how the atoms share the space.", "Our own script averages the atoms' charges, and gives any maximum of the density on a bond between two like atoms of a non-metal or metalloid to those atoms.", "The remaining notes are on the crystal's structure and ground state.", "In our tests on oxides of divalent Mn or Ni, the gap in r²SCAN with a U was mostly too narrow, by up to 1.8 eV.", "r²SCAN+U can choose the wrong magnetic order, or give one to a crystal that really has none."], "values": {"mean_charges_e": {"Ba": 1.67, "Mn": 1.63, "C": 2.36, "O": -1.33}, "mean_basin_volumes_Å3": {"Ba": 22.5, "Mn": 10.3, "C": 3.1, "O": 14.2}}, "structure": {"cell": {"a": 9.888, "c": 8.388}, "sites": [["Ba", "3a", 0, 0, 0], ["Mn", "9d", 0.5433, 0, 0], ["C", "3b", 0, 0, 0.5], ["C", "9e", 0.4539, 0, 0.5], ["O", "9e", 0.5857, 0, 0.5], ["O", "9e", 0.8693, 0, 0.5], ["O", "18f", 0.0059, 0.2116, 0.1933]], "relaxed_in": "r²SCAN+U (U = 1.7 eV on Mn)", "starting_structure": "a calculated one from the Alexandria database"}, "ground_state": {"method": "r²SCAN+U", "program": "our DFT code", "energy_above_hull_meV_per_atom": 34, "magnetic_order": "antiferromagnetic"}, "run_times": {"this_property": ["Our DFT code, r²SCAN+U single point with Bader charges (40 atoms, 80 k-points, spin-polarised): 2.4 min on 16 vCPUs (AMD EPYC)."]}}